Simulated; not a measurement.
{"formula": "Mg2GeO4", "space_group": "Fd-3m", "property": "point defect", "of": {"defect": "N on O's site"}, "method": {"name": "HSE06 supercell at one k-point, with the atoms held where r²SCAN left them after a search in PBEsol, and corrected for its size", "program": "VASP 6.6.1, with our DFT code for the band gap and the permittivities, and pydefect 0.10.1 for the correction", "known_error": "Only two deep acceptors' levels were checked, which were 0.06 and 0.13 eV deeper than measured."}, "notes": ["Charges from +1 to −1 were calculated, in a supercell of 84 atoms whose images lie 10.1 Å apart. There, at one mean-value k-point, away from Γ, VASP relaxed eight defect structures with PBEsol, and then, with r²SCAN, the best at each charge that the defect held. A relaxation stops, often at its first step in the second functional, once it is predicted to gain under 4 meV more in the first or 8 meV in the second, and that gain is counted. One that runs out of steps may have up to 50 meV left. The size correction (after Kumagai and Oba) uses a static permittivity of 8.0.", "Each charge's spin was chosen in PBEsol, at a k-point that splits degenerate levels, so a higher one may be the true one. Only the nearest neighbours are listed, so longer bonds may be left out.", "The remaining notes are on the crystal's structure and ground state.", "The measured crystal that matches it was made under high pressure, and may be only metastable at normal pressure.", "The gap in r²SCAN is typically 20 to 30% too narrow, by our tests."], "caution": "Some of these results are doubtful; see the notes after them.", "structure": {"origin_choice": 2, "cell": {"a": 8.248}, "sites": [["Mg", "16c", 0, 0, 0], ["Ge", "8b", 0.375, 0.375, 0.375], ["O", "32e", 0.2502, 0.2502, 0.2502]], "relaxed_in": "r²SCAN", "starting_structure": "a measured one from the Crystallography Open Database"}, "values": {"host_band_gap_eV": 5.22, "stable_charges": [1, 0, -1], "transition_levels": [{"charges": "+1/0", "above_valence_band_eV": 1.63, "below_conduction_band_eV": 3.59}, {"charges": "0/-1", "above_valence_band_eV": 3.06, "below_conduction_band_eV": 2.16}]}, "ground_state": {"method": "r²SCAN", "program": "our DFT code", "energy_above_hull_meV_per_atom": 0, "magnetic_order": "none"}, "notes_on_the_results": {"notes": ["VASP then ran HSE06 on three of the defect's structures and on the perfect cell, with the atoms held. Those are the states that were stable in r²SCAN or might become so, and the hybrid hasn't tested any other charge. The valence-band top is the perfect cell's highest level, moved by r²SCAN's step from its k-point to the true top, and the gap of 5.2 eV is HSE06's by our DFT code.", "As the Fermi level rises through the gap, the defect's charge goes from +1 to 0, then −1. (+1/0) lies 1.63 eV above the valence-band top and 3.59 eV below the conduction-band bottom. (0/−1) lies 3.06 eV above the valence-band top and 2.16 eV below the conduction-band bottom.", "Counting from the valence-band top, the study from r²SCAN's energies, in the same gap, has (+1/0) at 1.71 eV; (0/−1) at 3.14 eV.", "At a charge of −1, it has 1 Ge at 1.75 Å and 3 Mg at 2.01 Å, where O had 1 Ge at 1.78 Å and 3 Mg at 2.06 Å. At a charge of 0, with one unpaired electron and 80% of the atoms' spin on one N, it has 1 Ge at 1.82 Å and 3 Mg at 2.09 to 2.14 Å, where O had 1 Ge at 1.78 Å and 3 Mg at 2.06 Å. At a charge of +1, with two unpaired electrons and 79% of the atoms' spin on one N, it has 1 Ge at 1.91 Å and 3 Mg at 2.26 Å, where O had 1 Ge at 1.78 Å and 3 Mg at 2.06 Å.", "HSE06 often makes so wide a gap too narrow, by a few tenths of an eV or, in the widest, by over 2 eV, so levels may lie further from one edge or both than is given, and one just inside the true gap may be missed.", "The remaining notes are on the crystal's structure and ground state.", "Learned potentials relaxed some other structures of this formula and put them higher, and DFT didn't calculate them, so one may still be lower."]}, "run_times": {"this_property": ["Our DFT code, r²SCAN single point (14 atoms, 4×4×4 k-mesh): 2 s on 4 vCPUs (AMD EPYC).", "Our DFT code, HSE06 single point (14 atoms, 4×4×4 k-mesh): 8 s on 16 vCPUs (AMD EPYC).", "Our DFT code, r²SCAN single point with band energies (14 atoms, 5×5×5 k-mesh, bands at 4 k-points): 2 s on 4 vCPUs (AMD EPYC).", "Our DFT code, r²SCAN DFPT Γ-point phonons, permittivity and Born charges with their ground state (14 atoms, 4×4×4 k-mesh, 4×4×4 k-mesh for the field's response in a reduced basis): 1.7 min on 16 vCPUs (Intel Xeon).", "pydefect, finite-size charge corrections, 9 runs: 1 to 2 s each on 4 vCPUs, summing to 17 s.", "Its runs, timed or not, include those on the perfect crystal, and the semilocal search for the defect's structures."]}}